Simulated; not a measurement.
{"series": "Wet etching by NH₂OH, by its O, with 3 further water molecules: Si(OSiH₃)–OSiH₃, with OH or F on the centre", "what_changes": "the number of F groups on the centre", "about": "These values are gathered from the members' own records, and the series may have further members that aren't given here. A pair of members is compared in the methods that have both. The methods disagree on it if two put it in opposite orders, each by more than any stated margin, and it's otherwise too close to tell if one is within that margin. Signs are counted likewise. A percentage is null where the mean size is within the margin. Agreement between methods doesn't show that they're right.", "quantities": [{"quantity": "the free-energy barrier at 25 °C, in kJ/mol, as the largest rise from the separate reactants, their complex or an intermediate", "methods_and_checks": ["Each cluster is a free molecule, whose name gives the bond that breaks after a dash, or as atoms 1 and 2 of its SMILES, and one step's rate isn't a film's etch rate. The functionals' values are def2-TZVPD single points by PySCF 2.15.1, in SMD water unless another continuum is named, on B3LYP-D4's structures, which a learned potential proposed, and with B3LYP-D4's vibrations. Any CCSD(T) is Psi4 1.11's DLPNO, with MP2's correction to the basis limit and ωB97M-V's solvation. The separate reactants are the cluster alone, and the etchant with its waters, each at 1 mol/L but for water, which is pure. Every method's barrier is along the path whose top is the lowest found by ωB97M-V, though it may start from a minimum beside that path, and every method's highest free energy is on that same path, which needn't be the lowest by the other methods. These calculations missed their check against measurements. ωB97M-V's barriers are 13 kJ/mol (17%) off on average for molecules in water, and order 49 of 53 clearly different pairs rightly, but its differences are about as far off as the measured ones are large. Against films' etch rates it's 27 kJ/mol (30%) off for Si, Ge and their compounds, and 44 (54%) too low for metals' oxides. It orders only 24 of 35 clear pairs of films rightly, and wrongly makes nitride faster than silica in dilute HF, and Ge slower than Si in H₂O₂."], "members": [{"member": "Si(OSiH₃)(OH)₂–OSiH₃", "note": "Associative.", "ωB97M-V": 92.6, "PBE0-D3(BJ)": 88.1, "r²SCAN-D4": 81.6, "LC-ωPBE-D3(BJ)": 90.4, "ωB97M-V in C-PCM": 97.7}, {"member": "Si(OSiH₃)F₂–OSiH₃", "note": "Associative.", "ωB97M-V": 49.5, "PBE0-D3(BJ)": 51.9, "r²SCAN-D4": 42.1, "LC-ωPBE-D3(BJ)": 45.1, "ωB97M-V in C-PCM": 63.0}], "agreement": {"margin": 4.0, "all methods": {"on_each_member's_sign": {"agree": 2, "disagree": 0}, "on_each_pair's_order": {"agree": 1, "disagree": 0}}, "PBE0-D3(BJ) against ωB97M-V": {"on_each_member's_sign": {"agree": 2, "disagree": 0}, "on_each_pair's_order": {"agree": 1, "disagree": 0}, "mean_difference": -1.05, "mean_absolute_difference_as_percent_of_the_mean_size": 4.9, "mean_absolute_difference_in_changes_between_members_as_percent_of_their_mean_size": 16.0}, "r²SCAN-D4 against ωB97M-V": {"on_each_member's_sign": {"agree": 2, "disagree": 0}, "on_each_pair's_order": {"agree": 1, "disagree": 0}, "mean_difference": -9.2, "mean_absolute_difference_as_percent_of_the_mean_size": 12.9, "mean_absolute_difference_in_changes_between_members_as_percent_of_their_mean_size": 8.4}, "LC-ωPBE-D3(BJ) against ωB97M-V": {"on_each_member's_sign": {"agree": 2, "disagree": 0}, "on_each_pair's_order": {"agree": 1, "disagree": 0}, "mean_difference": -3.3, "mean_absolute_difference_as_percent_of_the_mean_size": 4.6, "mean_absolute_difference_in_changes_between_members_as_percent_of_their_mean_size": 5.1}, "ωB97M-V in C-PCM against ωB97M-V": {"on_each_member's_sign": {"agree": 2, "disagree": 0}, "on_each_pair's_order": {"agree": 1, "disagree": 0}, "mean_difference": 9.3, "mean_absolute_difference_as_percent_of_the_mean_size": 13.1, "mean_absolute_difference_in_changes_between_members_as_percent_of_their_mean_size": 19.5}}}, {"quantity": "the path's highest free energy above the separate reactants at 25 °C, in kJ/mol", "methods_and_checks": ["Each cluster is a free molecule, whose name gives the bond that breaks after a dash, or as atoms 1 and 2 of its SMILES, and one step's rate isn't a film's etch rate. The functionals' values are def2-TZVPD single points by PySCF 2.15.1, in SMD water unless another continuum is named, on B3LYP-D4's structures, which a learned potential proposed, and with B3LYP-D4's vibrations. Any CCSD(T) is Psi4 1.11's DLPNO, with MP2's correction to the basis limit and ωB97M-V's solvation. The separate reactants are the cluster alone, and the etchant with its waters, each at 1 mol/L but for water, which is pure. Every method's barrier is along the path whose top is the lowest found by ωB97M-V, though it may start from a minimum beside that path, and every method's highest free energy is on that same path, which needn't be the lowest by the other methods. These calculations missed their check against measurements. ωB97M-V's barriers are 13 kJ/mol (17%) off on average for molecules in water, and order 49 of 53 clearly different pairs rightly, but its differences are about as far off as the measured ones are large. Against films' etch rates it's 27 kJ/mol (30%) off for Si, Ge and their compounds, and 44 (54%) too low for metals' oxides. It orders only 24 of 35 clear pairs of films rightly, and wrongly makes nitride faster than silica in dilute HF, and Ge slower than Si in H₂O₂."], "members": [{"member": "Si(OSiH₃)(OH)₂–OSiH₃", "ωB97M-V": 92.6, "PBE0-D3(BJ)": 88.1, "r²SCAN-D4": 81.6, "LC-ωPBE-D3(BJ)": 90.4, "ωB97M-V in C-PCM": 97.7}, {"member": "Si(OSiH₃)F₂–OSiH₃", "ωB97M-V": 49.5, "PBE0-D3(BJ)": 51.9, "r²SCAN-D4": 39.8, "LC-ωPBE-D3(BJ)": 45.1, "ωB97M-V in C-PCM": 63.0}], "agreement": {"margin": 4.0, "all methods": {"on_each_member's_sign": {"agree": 2, "disagree": 0}, "on_each_pair's_order": {"agree": 1, "disagree": 0}}, "PBE0-D3(BJ) against ωB97M-V": {"on_each_member's_sign": {"agree": 2, "disagree": 0}, "on_each_pair's_order": {"agree": 1, "disagree": 0}, "mean_difference": -1.05, "mean_absolute_difference_as_percent_of_the_mean_size": 4.9, "mean_absolute_difference_in_changes_between_members_as_percent_of_their_mean_size": 16.0}, "r²SCAN-D4 against ωB97M-V": {"on_each_member's_sign": {"agree": 2, "disagree": 0}, "on_each_pair's_order": {"agree": 1, "disagree": 0}, "mean_difference": -10.4, "mean_absolute_difference_as_percent_of_the_mean_size": 14.6, "mean_absolute_difference_in_changes_between_members_as_percent_of_their_mean_size": 3.0}, "LC-ωPBE-D3(BJ) against ωB97M-V": {"on_each_member's_sign": {"agree": 2, "disagree": 0}, "on_each_pair's_order": {"agree": 1, "disagree": 0}, "mean_difference": -3.3, "mean_absolute_difference_as_percent_of_the_mean_size": 4.6, "mean_absolute_difference_in_changes_between_members_as_percent_of_their_mean_size": 5.1}, "ωB97M-V in C-PCM against ωB97M-V": {"on_each_member's_sign": {"agree": 2, "disagree": 0}, "on_each_pair's_order": {"agree": 1, "disagree": 0}, "mean_difference": 9.3, "mean_absolute_difference_as_percent_of_the_mean_size": 13.1, "mean_absolute_difference_in_changes_between_members_as_percent_of_their_mean_size": 19.5}}}, {"quantity": "the free energy of the whole reaction with the neutral reagent, between separate molecules with no explicit water at 25 °C, in kJ/mol", "methods_and_checks": ["Each cluster is a free molecule, whose name gives the bond that breaks after a dash, or as atoms 1 and 2 of its SMILES, and one step's rate isn't a film's etch rate. The functionals' values are def2-TZVPD single points by PySCF 2.15.1, in SMD water unless another continuum is named, on B3LYP-D4's structures, which a learned potential proposed, and with B3LYP-D4's vibrations. Any CCSD(T) is Psi4 1.11's DLPNO, with MP2's correction to the basis limit and ωB97M-V's solvation. The separate reactants are the cluster alone, and the etchant with its waters, each at 1 mol/L but for water, which is pure.", "Against eight measured equilibria, ωB97M-V's net reactions are 28 kJ/mol (109%) too favourable for the four in which HF replaces a borate's OH, and 6 (47%) off on average for the rest."], "members": [{"member": "Si(OSiH₃)(OH)₂–OSiH₃", "ωB97M-V": 19.2, "PBE0-D3(BJ)": 21.9, "r²SCAN-D4": 18.2, "LC-ωPBE-D3(BJ)": 23.4, "CCSD(T)": 20.8, "ωB97M-V in C-PCM": 23.0}, {"member": "Si(OSiH₃)F₂–OSiH₃", "ωB97M-V": 22.0, "PBE0-D3(BJ)": 25.0, "r²SCAN-D4": 20.4, "LC-ωPBE-D3(BJ)": 27.2, "CCSD(T)": 23.5, "ωB97M-V in C-PCM": 25.2}], "agreement": {"margin": 4.0, "all methods": {"on_each_member's_sign": {"agree": 2, "disagree": 0}, "on_each_pair's_order": {"agree": 0, "disagree": 0, "too_close_to_tell": 1}}, "PBE0-D3(BJ) against ωB97M-V": {"on_each_member's_sign": {"agree": 2, "disagree": 0}, "on_each_pair's_order": {"agree": 0, "disagree": 0, "too_close_to_tell": 1}, "mean_difference": 2.85, "mean_absolute_difference_as_percent_of_the_mean_size": 13.8, "mean_absolute_difference_in_changes_between_members_as_percent_of_their_mean_size": null}, "r²SCAN-D4 against ωB97M-V": {"on_each_member's_sign": {"agree": 2, "disagree": 0}, "on_each_pair's_order": {"agree": 0, "disagree": 0, "too_close_to_tell": 1}, "mean_difference": -1.3, "mean_absolute_difference_as_percent_of_the_mean_size": 6.3, "mean_absolute_difference_in_changes_between_members_as_percent_of_their_mean_size": null}, "LC-ωPBE-D3(BJ) against ωB97M-V": {"on_each_member's_sign": {"agree": 2, "disagree": 0}, "on_each_pair's_order": {"agree": 0, "disagree": 0, "too_close_to_tell": 1}, "mean_difference": 4.7, "mean_absolute_difference_as_percent_of_the_mean_size": 22.8, "mean_absolute_difference_in_changes_between_members_as_percent_of_their_mean_size": null}, "CCSD(T) against ωB97M-V": {"on_each_member's_sign": {"agree": 2, "disagree": 0}, "on_each_pair's_order": {"agree": 0, "disagree": 0, "too_close_to_tell": 1}, "mean_difference": 1.55, "mean_absolute_difference_as_percent_of_the_mean_size": 7.5, "mean_absolute_difference_in_changes_between_members_as_percent_of_their_mean_size": null}, "ωB97M-V in C-PCM against ωB97M-V": {"on_each_member's_sign": {"agree": 2, "disagree": 0}, "on_each_pair's_order": {"agree": 0, "disagree": 0, "too_close_to_tell": 1}, "mean_difference": 3.5, "mean_absolute_difference_as_percent_of_the_mean_size": 17.0, "mean_absolute_difference_in_changes_between_members_as_percent_of_their_mean_size": null}}}]}